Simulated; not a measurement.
{"formula": "Zr5FeRu4", "space_group": "P4/mmm", "property": "electric field gradients and quadrupole couplings", "method": {"name": "r²SCAN", "program": "dft", "known_error": "In our tests on 74 crystals, none a known magnet or with a U, 83 quadrupole couplings lay typically 10% from the measured ones, but small ones can be far off, and in four salts with nearly degenerate d orbitals Fe's Mössbauer splittings were mostly 1.6 to 3 times too large."}, "notes": ["The gradients are those of the magnetic state, whose order, uneven filling of the orbitals or slight distortion can give a site a gradient or an asymmetry that the structure's symmetry forbids.", "The remaining notes are on the crystal's structure and ground state.", "r²SCAN puts the magnetic metals Cr, Fe and Co too low in energy beside many of their compounds, so one that has been made can seem unstable, most of all where that element is among its competing phases.", "r²SCAN can give a metal moments that are too large, or that the real one lacks, and can choose the wrong order."], "caution": "Some of these results are doubtful; see the notes after them.", "values": {"sites": null}, "structure": {"cell": {"a": 3.249, "c": 16.21}, "sites": [["Zr", "1a", 0, 0, 0], ["Zr", "2g", 0, 0, 0.2021], ["Zr", "2g", 0, 0, 0.4037], ["Fe", "1d", 0.5, 0.5, 0.5], ["Ru", "2h", 0.5, 0.5, 0.1007], ["Ru", "2h", 0.5, 0.5, 0.3014]], "relaxed_in": "r²SCAN", "starting_structure": "a calculated one from the Alexandria database"}, "ground_state": {"method": "r²SCAN", "program": "dft", "energy_above_hull_meV_per_atom": 22, "magnetic_order": "antiferromagnetic"}, "notes_on_the_results": {"notes": ["The gradients are for atoms at rest. Vzz is the tensor's principal value of largest size, in 10²¹ V/m², and η its asymmetry. C_Q is the size of eQVzz/h, for ¹⁰¹Ru, which has spin 5/2 and Q = +460 mb (Stone, IAEA, INDC(NDS)-0833, 2021). A site's number counts its element's sites in the structure's order. None is given as a value, since a gradient at Ru didn't settle.", "The gradient at Ru1 didn't settle, since its Vzz of about +0.39 changes by 0.14 on a coarser mesh of k-points.", "The gradient at Ru2 didn't settle, since its Vzz of about +0.20 changes by 0.20 on a coarser mesh of k-points.", "Vzz at other sites: Zr1 −0.21, Zr2 −0.32, Zr3 +0.56, Fe +0.34. Vzz at Fe is unsure, since it changes much with the k-points.", "At another element's site that isn't called unsure, a coarser mesh of k-points may change the gradient by up to a quarter, or by 0.04 × 10²¹ V/m² where it is small."]}, "run_times": {"this_property": ["r²SCAN single point with electric field gradients, 2 runs (20 atoms, spin-polarised): 90 s (242 k-points) and 2.4 min (578 k-points) on 16 vCPUs (AMD EPYC)."]}}